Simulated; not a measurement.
{"formula": "Rb2BaHg2S4", "space_group": "C2/m", "property": "relaxed structure and formation energy", "method": {"name": "r²SCAN+rVV10", "program": "dft"}, "notes": ["A learned potential took the relaxation's first steps, and DFT finished it. No distortion of lower symmetry was looked for, except any that an order of spins or orbitals brings, so the crystal may be unstable against one.", "The values with spin–orbit coupling rest on a further run, with no atom moved. All the others leave it out.", "The hull is built from a list of measured and predicted phases of these elements, in the same method. Most of those were relaxed by a learned potential and then loosely by DFT, which in a few left the potential's cell as it was.", "A label such as S1 counts that element's sites, in the structure's order.", "Our list of phases has no other structure of this formula, so none was compared.", "The gap in r²SCAN+rVV10 is typically 20 to 30% too narrow, by our tests."], "values": {"formation_energy_eV_per_atom": -1.142, "energy_above_hull_meV_per_atom": 43, "cohesive_energy_eV_per_atom": 3.11, "band_gap_eV": 1.42, "gap_is_direct": false, "least_direct_gap_eV": 1.44, "density_g_per_cm3": 5.2, "volume_Å3_per_atom": 29.72, "magnetic_order": "none", "formation_energy_with_spin_orbit_eV_per_atom": -1.148, "band_gap_with_spin_orbit_eV": 1.41, "least_direct_gap_with_spin_orbit_eV": 1.41, "dimensions_of_bonding": 3, "is_polar": false, "nearest_neighbours_Å": {"Hg–S": 2.47, "Ba–S": 3.11, "Rb–S": 3.41}, "neighbours": {"Rb": "7 S at 3.41 to 3.70 Å", "Ba": "6 S (4 at 3.11 and 2 at 3.28 Å) [BaS₆ octahedron, angles 86 to 94°]", "Hg": "4 S (1 at 2.47, 2 at 2.64 and 1 at 2.78 Å) [HgS₄ tetrahedron, uneven bonds, angles 102 to 117°]", "S1": "3 Hg (2 at 2.64 and 1 at 2.78 Å), 1 Ba at 3.28 Å and 3 Rb (2 at 3.51 and 1 at 3.70 Å)", "S2": "1 Hg at 2.47 Å, 2 Ba at 3.11 Å and 4 Rb (2 at 3.41 and 2 at 3.50 Å)"}, "shortest_distances_of_other_pairs_Å": {"Hg–Hg": 3.41, "Ba–Hg": 3.56, "Rb–Hg": 3.91, "Rb–Rb": 3.96}, "lowest_mixture_of_other_formulas": [{"formula": "Rb2HgS2", "space_group": "Pbam", "share_of_atoms": 0.417, "formation_energy_eV_per_atom": -1.011, "structure_is_from": "our own calculations"}, {"formula": "Ba2HgS3", "space_group": "Pnma", "share_of_atoms": 0.333, "formation_energy_eV_per_atom": -1.758, "structure_is_from": "the Materials Project"}, {"formula": "Rb2Hg3S4", "space_group": "Ibam", "share_of_atoms": 0.25, "formation_energy_eV_per_atom": -0.713, "structure_is_by_analogy": true}], "energy_above_that_mixture_meV_per_atom": 43}, "structure": {"cell": {"a": 16.564, "b": 4.312, "c": 8.017, "beta": 110.87}, "sites": [["Rb", "4i", 0.1262, 0, 0.5527], ["Ba", "2a", 0, 0, 0], ["Hg", "4i", 0.3322, 0, 0.0173], ["S", "4i", 0.2113, 0, 0.1845], ["S", "4i", 0.4757, 0, 0.2573]], "relaxed_in": "r²SCAN+rVV10", "before_relaxation": {"source": "a calculated one from the Alexandria database", "space_group": "C2/m", "cell": {"a": 16.94, "b": 4.391, "c": 8.246, "beta": 111.33}, "sites": [["Rb", "4i", 0.1248, 0, 0.5581], ["Ba", "2a", 0, 0, 0], ["Hg", "4i", 0.3325, 0, 0.0197], ["S", "4i", 0.2112, 0, 0.1776], ["S", "4i", 0.4769, 0, 0.2534]]}}, "notes_on_the_results": {"notes": ["Through its 6 S, Ba shares edges with 2 Ba and 4 Hg, and corners with 2 Hg. Through its 4 S, Hg shares edges with 2 Ba and 2 Hg, and corners with 1 Ba and 2 Hg (Hg–S–Hg 110°). That count leaves out Rb.", "The formation energy is relative to bcc Rb, bcc Ba, solid Hg and orthorhombic S₈.", "No moments survive from a start with parallel spins.", "The band gap is indirect, from a point near k = (0.05, 0.13, 0) to Γ. At their nearest, the two edges' k-points lie 0.19 Å⁻¹ apart. The least direct gap lies at Γ. Here k is in the reciprocal axes of the conventional cell."], "on_the_method": {"known_error": "On compounds with a large volume per atom in our tests, it missed measured formation enthalpies by 0.06 eV per atom and volumes by 1.7% on average. Its competing phases and elements may have used any of our builds. Put on one zero, their energies agreed within 0.13 meV per atom in nine of ten, but about one magnetic run in fifty ended in another state."}}, "run_times": {"relaxation_and_ground_state": ["The learned potential PET-MAD, first guess at the structure, which DFT may not use (9 atoms): 9 s on 4 vCPUs (AMD EPYC).", "r²SCAN+rVV10 single point, 3 runs (9 atoms): from 7 s (24 k-points) to 32 s (36 k-points, spin-polarised) on 4 vCPUs (Intel Xeon), summing to 61 s.", "r²SCAN+rVV10 relaxation (9 atoms, 36 k-points, 6 steps): 7 s on 16 vCPUs (Intel Xeon).", "r²SCAN+rVV10 single point with band energies (9 atoms, 36 k-points, bands at 85 k-points): 7 s on 16 vCPUs (Intel Xeon).", "r²SCAN+rVV10 single point with band energies, 2 runs (9 atoms, 36 k-points): 15 s (bands at 15 k-points) and 20 s (bands at 52 k-points) on 4 vCPUs (Intel Xeon).", "r²SCAN+rVV10+SOC single point with band energies (9 atoms, 24 k-points, bands at 12 k-points): 6 s on 16 vCPUs (Intel Xeon).", "Together these used 12 vCPU-minutes."]}}